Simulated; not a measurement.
{"formula": "LaOs2", "space_group": "Fd-3m", "property": "plasma frequency and Fermi velocity", "method": {"name": "r²SCAN", "program": "The DFT code and BoltzTraP2 26.3.1", "known_error": "In our tests on 28 metals, its plasma frequencies missed the measured ones by 13% in the median and were mostly too high, most of all in the magnets Fe and FeSn, at 1.7 and 2.6 times the measured."}, "notes": ["BoltzTraP2 interpolated the bands from 72 irreducible k-points. The sums over the Fermi surface are at 300 K, without spin–orbit coupling. The plasma frequency is Drude's, unscreened. All electrons are taken to have one mean free path λ, which isn't calculated. Correlations that make electrons heavier are left out.", "The remaining notes are on the crystal's structure and ground state.", "A real form can lie above another if it is made at high pressure or temperature. DFT can also misrank two forms, as r²SCAN puts rutile above anatase, and hcp Co above bcc."], "caution": "The crystal's structure or ground state is in some doubt; see the notes after the results.", "values": {"plasma_frequency_eV": 4.15, "rms_fermi_velocity_1e5_m_per_s": 3.48, "resistivity_times_mean_free_path_1e-16_ohm_m2": 11.1}, "structure": {"origin_choice": 2, "cell": {"a": 7.723}, "sites": [["La", "8a", 0.125, 0.125, 0.125], ["Os", "16d", 0.5, 0.5, 0.5]], "relaxed_in": "r²SCAN", "starting_structure": "a measured one from the Crystallography Open Database"}, "ground_state": {"method": "r²SCAN", "program": "dft", "energy_above_hull_meV_per_atom": 87, "magnetic_order": "none"}, "notes_on_the_results": {"notes": ["On their own k-mesh, these sums have 1.04 states per eV and atom at the Fermi level.", "The remaining notes are on the crystal's structure and ground state.", "Another structure of this formula, one from the Materials Project in space group P6_3/mmc, lies 32 meV per atom below the crystal."]}, "run_times": {"this_property": ["r²SCAN single point with band energies, 3 runs (6 atoms, 7×7×7 k-mesh): from 6 s (bands at 35 k-points) to 13 s (bands at 320 k-points) on 4 vCPUs (AMD EPYC), summing to 26 s.", "BoltzTraP2, band interpolation and Boltzmann transport, 2 runs (6 atoms): 4 s (10 bands, 72 irreducible k-points) and 5 s (9 bands, 35 irreducible k-points) on 4 vCPUs (AMD EPYC).", "Together these used 2.3 vCPU-minutes."]}}